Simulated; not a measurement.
{"defect": "F in place of O", "place": "4.4 Å from the electrode's outer plane at interface 1, in the monoclinic HfO₂", "stack": "monoclinic HfO₂(010) between TiN(001) electrodes", "series": ["F in place of O, in a stack of monoclinic HfO₂(010) between TiN(001) electrodes, by its depth"], "model": "The clean cell has 288 atoms and an area of 107 Å², with sides of 10.6 and 10.7 Å. It repeats the electrode and the oxide with no vacuum, so it's a shorted capacitor with two interfaces, whose outer planes of metal are 21.5 Å apart. The electrode is 5 atomic planes of rock-salt TiN(001). It's strained by +2.5% and −3.0% in the plane, to fit the oxide, which has r²SCAN's lattice. The oxide has its exact formula, with no further oxygen for the electrode. From interface 1 to 2, its planes of 8 cations have 12, 12, 16, 16, 16, 16, 13 and 11 O atoms before, between and after them. The electrode has drawn O outwards, so that the oxide's outer layers are rebuilt and have O vacancies of their own. The learned potential PET-MAD annealed its faces from 2200 K, with springs that kept the electrode whole and the layers from mixing. r²SCAN took the lowest of 3 such stacks, tried 14 local disturbances on it (none of the last round lowered it by over 0.06 eV), and relaxed its atoms and period. It is one model, and a real interface has many structures. ", "method": "Plane-wave PAW DFT, with waves that fade out about a cutoff of 510 eV and end at 561, a shifted 2×2×1 k-mesh and 0.2 eV of Gaussian smearing, extrapolated to none. The meta-GGA r²SCAN and the screened hybrid HSE06 each relaxed all the atoms, and the meta-GGA LAK is a single point on r²SCAN's structures. Each functional's last run had a search for lower electronic states, and a free spin unless a note says otherwise. A hybrid gives the oxide the widest gap of these, and is the least suited to the metal. The learned potential PET-MAD relaxed 25 starts at this site. r²SCAN relaxed 3 of the resulting forms, and then the lowest with its ions moved as for a higher and a lower charge. HSE06 began from r²SCAN's lowest, from any near rival of another charge, and with those moves if a level lay near the Fermi level. Before r²SCAN's lowest form was chosen, another learned potential relaxed 64 distortions of the best so far, and r²SCAN relaxed 2 of the new forms that it gave. The lattice is the clean stack's. Every formation energy includes r²SCAN's step to a 4×4×1 mesh, which is −0.01 eV. The oxide's band edges are its bulk's in the same functional, lined up by the potential at its inner atoms. The cell is neutral, so any charge on the defect comes from the electrodes, whose Fermi level sets it. Every value is for this cell's 9.4 × 10¹³ defects per cm², with no correction to a lone defect. Inside the oxide that density favours smaller charges, lowers a positive defect's levels and raises a negative one's. No value has vibrations or temperature.", "known_errors": "Against 10 measured barriers for electrons, in stacks with stoichiometric interfaces, HSE06 was 1.34 eV off on average (42% of their size), mostly too low. That failed our check, as it did no better between like cases than predicting no change. Against 8 measured barriers for electrons, in stacks with oxidised interfaces, HSE06 was 0.80 eV off on average (25% of their size), mostly too low. That failed our check, as it did no better between like cases than predicting no change. A defect's shift of the barrier had the measured sign in 9 of 9 cases in HSE06, as a median over sites, though 7 of those medians were under 0.1 eV. No formation energy or size of a shift was checked. Where this model's barriers differ from a real gate's, a defect inside the oxide can take another charge there, and its energy differs by about its charge times that. In r²SCAN, doubling the cell's area (at one k-point) lowered the formation energies of charged defects inside the oxide by 0.07 to 0.21 eV in HfO₂ (four cases, averaging 3.5% of their mean size) and by 0.4 to 0.5 eV in SiO₂ (three, 23%). It moved two in amorphous Al₂O₃ by −0.1 and +0.7 eV, the second of which had rebuilt the small cell's glass, and two at an interface by up to 0.06 eV. A harder search, from other random starts, agreed within 0.02 eV in 22 of 23 sampled cases, and lowered one O vacancy in a glass by 1.4 eV (23%). Both used only PET-MAD. Further starts from another learned potential lowered 5 of 50 cases by over 0.1 eV, by a median of 0.4 eV (19%) and up to 4.8, and the method says whether this case had those. No search annealed, so a lower form can still be missed, above all in a glass.", "notes": ["In r²SCAN Hf131 has left its site, 2.3 Å from the electrode's outer plane at interface 1, for a place 2.8 Å away and 2.3 Å from the electrode's outer plane at interface 1. So the values are of the defect together with that rearrangement.", "In HSE06 and r²SCAN the bonding also changed over 5 Å from the defect (N102–Hf136, O137–Hf157 and Hf157–O172), which is particular to this model, and the bands' shifts include that dipole. Atoms there moved by up to 1.2 Å, so in another cell the energy could differ by half an eV or more.", "The barrier's shift is this form's, and not the defect's in general. In r²SCAN another form, in which no atom has left its site, is 2.93 eV higher, and at this cell's density shifts it by −0.31 eV instead of +0.12.", "The clean oxide has filled states of its own in its gap, 0.6 eV under the Fermi level in r²SCAN."], "conventions": "A formation energy exchanges atoms with F₂ molecules and O₂ molecules. Edges and peaks count from the Fermi level, and the near atoms' places from the defect, with z rising through the oxide from interface 1 to 2. The barrier runs from the Fermi level to the oxide's conduction edge, and HSE06's is for its own relaxed stack. The bands' shift fades towards a far electrode because the two are shorted. The barrier's shift follows that of the bands back to the nearer interface, and a positive one raises the electrode's effective work function. A peak is one in the density of Kohn–Sham states on the oxide's atoms near the defect, between −5 and +2.8 eV, and isn't a charge transition level. An orbital of both spins that lay wholly on those atoms would count as two states.", "the_site_in_the_clean_stack_in_r²SCAN": [{"atom": "O148", "bonds_angstrom": ["Hf 2.00", "Hf 2.11", "Hf 2.47"], "bader_charge": -1.38}], "shift_of_that_barrier_eV": {"HSE06": 0.16, "LAK": 0.12, "r²SCAN": 0.12}, "agreement_of_the_functionals": {"formation_energy": "the same sign in all, with a spread of 0.25 eV, or 13% of its mean size", "shift_of_the_barrier": "the same sign in all, with a spread of 0.04 eV, or 30% of its mean size"}, "relaxed_structure": {"HSE06": {"bonds_angstrom": {"F289": {"Hf153": 2.17, "Hf160": 2.24}}, "new_bonds_between_host_atoms_angstrom": {"N102–Hf136": 2.58, "N109–Hf131": 2.15, "O123–Hf131": 2.11, "O128–Hf131": 2.27, "Hf131–O151": 2.13, "O137–Hf157": 2.17, "O138–Hf153": 2.05, "O140–Hf158": 2.28, "Hf153–O174": 2.32}, "broken_bonds_angstrom": {"N99–Hf131": 3.74, "O121–Hf131": 4.97, "O127–Hf131": 4.59, "Hf135–O150": 3.16, "Hf136–O151": 3.07, "Hf153–O169": 3.1, "Hf157–O172": 3.0}, "largest_move_of_a_host_atom_angstrom": {"within 5 Å": 2.76, "beyond": 1.18}, "near_atoms_angstrom": {"F289": [0.0, 0.0, 0.0], "Hf153": [-0.57, -1.84, 1.0], "Hf160": [1.59, 0.81, 1.36], "O166": [-0.02, -0.39, 2.4], "O127": [1.25, -0.61, -2.4], "O150": [2.76, -0.46, 0.19], "O152": [1.8, 2.26, -0.1], "Hf135": [1.56, 1.44, -2.03], "O139": [-0.44, 1.83, -2.32], "O138": [0.84, -2.87, -0.07], "O149": [-2.36, -2.06, -0.08], "O175": [0.46, 2.08, 2.74], "Hf134": [1.07, -2.54, -2.21], "O121": [-1.03, -2.57, -2.35], "O169": [-2.74, -0.17, 2.45], "O143": [-2.99, 0.24, -2.23], "O163": [-2.19, 2.27, 2.11]}}, "r²SCAN": {"bonds_angstrom": {"F289": {"Hf153": 2.18, "Hf160": 2.23}}, "new_bonds_between_host_atoms_angstrom": {"N102–Hf136": 2.6, "N109–Hf131": 2.15, "O123–Hf131": 2.1, "O128–Hf131": 2.28, "Hf131–O151": 2.12, "O137–Hf157": 2.16, "O138–Hf153": 2.05, "O140–Hf158": 2.29, "Hf153–O174": 2.34}, "broken_bonds_angstrom": {"N99–Hf131": 3.74, "O121–Hf131": 4.96, "O127–Hf131": 4.58, "Hf135–O150": 3.11, "Hf136–O151": 3.06, "Hf153–O169": 3.07, "Hf157–O172": 2.99}, "largest_move_of_a_host_atom_angstrom": {"within 5 Å": 2.75, "beyond": 1.18}}}, "other_minima_without_the_electronic_search": {"r²SCAN": [{"eV_higher": 1.82, "bonded_to": "four Hf"}, {"eV_higher": 2.11, "bonded_to": "three Hf"}, {"eV_higher": 2.93, "bonded_to": "two Hf"}]}, "electrons": {"HSE06": {"oxide_edges_nearest_the_defect_in_the_clean_stack_eV": {"valence": -4.62}, "those_edges_as_the_layer_of_defects_shifts_them_eV": {"valence": -4.77, "conduction": 0.92}, "peaks_that_it_adds_in_that_gap": "none found", "bader_electrons_gained_by_the_electrode": 0.52, "bader_charges": {"Hf153": 2.77, "Hf160": 2.75}, "their_changes_from_the_clean_stack": {"Hf153": 0.06, "Hf160": 0.01}, "spin_on_the_near_atoms_muB": 0.0, "shift_of_the_oxide's_bands_eV_by_distance_from_that_interface": {"6 Å": -0.06, "9 Å": 0.1, "12 Å": 0.07, "14 Å": 0.05, "17 Å": 0.02}}, "LAK": {"oxide_edges_nearest_the_defect_in_the_clean_stack_eV": {"valence": -3.97}, "those_edges_as_the_layer_of_defects_shifts_them_eV": {"valence": -4.13, "conduction": 0.67}, "peaks_that_it_adds_in_that_gap": "none found", "bader_electrons_gained_by_the_electrode": 0.53, "bader_charges": {"Hf153": 2.76, "Hf160": 2.76}, "their_changes_from_the_clean_stack": {"Hf153": 0.05, "Hf160": 0.01}, "spin_on_the_near_atoms_muB": 0.0, "shift_of_the_oxide's_bands_eV_by_distance_from_that_interface": {"6 Å": -0.07, "9 Å": 0.07, "12 Å": 0.05, "14 Å": 0.04, "17 Å": 0.01}}, "r²SCAN": {"oxide_edges_nearest_the_defect_in_the_clean_stack_eV": {"valence": -3.81}, "those_edges_as_the_layer_of_defects_shifts_them_eV": {"valence": -3.97, "conduction": 0.62}, "peaks_that_it_adds_in_that_gap": "none found", "bader_electrons_gained_by_the_electrode": 0.52, "bader_charges": {"F289": -0.81, "Hf153": 2.72, "Hf160": 2.71}, "their_changes_from_the_clean_stack": {"Hf153": 0.06, "Hf160": 0.01}, "spin_on_the_near_atoms_muB": 0.0, "shift_of_the_oxide's_bands_eV_by_distance_from_that_interface": {"6 Å": -0.08, "9 Å": 0.07, "12 Å": 0.05, "14 Å": 0.03, "17 Å": 0.01}}}, "run_times": ["search of the defect's forms with the learned potential PET-MAD (288 atoms): 283 s on 16 vCPUs (AMD EPYC).", "relaxation with r²SCAN, 2 runs (288 atoms): 193 to 771 s each on 16 vCPUs (AMD EPYC, Intel Xeon 6975P-C).", "single point with r²SCAN, 4 runs (288 atoms): 371 to 2,607 s each on 32 vCPUs (AMD EPYC, AMD EPYC 9755, Intel Xeon).", "relaxation with r²SCAN, 7 runs (288 atoms): 725 to 1,941 s each on 32 vCPUs (AMD EPYC, AMD EPYC 9755, Intel Xeon).", "relaxations with a learned potential, and not DFT (288 atoms): 10 s on one shared H100.", "single point with HSE06, 2 runs (288 atoms): 215 to 234 s each on one H200.", "relaxation with HSE06 (288 atoms): 38 s on one H200.", "relaxation with HSE06, 2 runs (288 atoms): 38 to 72 s each on one H100.", "single point with HSE06 (288 atoms): 303 s on one H100.", "single point with LAK, 2 runs (288 atoms): 1,003 to 2,496 s each on 32 vCPUs (AMD EPYC 9755, Intel Xeon)."]}